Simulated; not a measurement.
{"formula": "Na2Ba2UO2S4", "space_group": "P-1", "property": "effective masses", "method": {"name": "r²SCAN without spin–orbit coupling or phonons, as the bare bands' conductivity masses, averaged over each edge's carriers at 300 K", "program": "The DFT code and BoltzTraP2 26.3.1"}, "notes": ["A carrier's mass is the harmonic mean over directions.", "The distance to the next band is the least at one k-point, among the states within 0.1 eV of the edge.", "A density-of-states mass gives the effective density of states at 300 K, and can lie under the conductivity mass where a band isn't parabolic.", "Values are capped at 50 mₑ. A heavier mass is only rough, and the interpolation's noise can make it far too light.", "In reality an actinide's 5f bands are much changed by spin–orbit coupling and by correlation, which are left out, so the figures for any edge that is made of them are only a rough guide.", "Coordinates of k are in the reciprocal axes of the conventional cell.", "The remaining notes are on the crystal's structure and ground state.", "The gap in r²SCAN is typically 20 to 30% too narrow, by our tests."], "caution": "Some of these results are doubtful; see the notes after them.", "structure": {"cell": {"a": 6.394, "b": 6.744, "c": 6.793, "alpha": 81.21, "beta": 67.13, "gamma": 72.77}, "sites": [["Na", "2i", 0.1291, 0.4063, 0.2104], ["Ba", "2i", 0.4187, 0.8095, 0.3247], ["U", "1a", 0, 0, 0], ["O", "2i", 0.2353, 0.0845, 0.0445], ["S", "2i", 0.1016, 0.1988, 0.6177], ["S", "2i", 0.319, 0.6576, 0.8196]], "relaxed_in": "r²SCAN", "starting_structure": "a measured one from the Crystallography Open Database"}, "values": {"electron_mass_mₑ": "over 50", "electron_masses_by_direction_mₑ": {"at 22° from [101]": "over 50", "at 21° from [11−1]": "over 50", "at 16° from the normal to the bc plane": "over 50"}, "electron_density_of_states_mass_mₑ": 22, "effective_density_of_conduction_states_at_300_K_per_cm3": 2.5e+21, "conduction_bottom_at": "zone-boundary point k = (0, 0.5, 0.5)", "distance_to_the_next_conduction_band_eV": 0.21, "hole_mass_mₑ": 3.1, "hole_masses_by_direction_mₑ": {"at 5° from [1−10]": 1.7, "at 19° from [11−1]": 4.3, "at 12° from [111]": 6.4}, "hole_density_of_states_mass_mₑ": 3.5, "effective_density_of_valence_states_at_300_K_per_cm3": 1.7e+20, "valence_top_at": "zone-boundary point k = (0, 0.5, 0)", "distance_to_the_next_valence_band_eV": 0.05}, "ground_state": {"method": "r²SCAN", "program": "dft", "energy_above_hull_meV_per_atom": 0, "magnetic_order": "none"}, "notes_on_the_results": {"notes": ["Electrons, whose edge lies at the zone-boundary point k = (0, 0.5, 0.5): 110 mₑ at 22° from [101], 150 at 21° from [11−1] and 250 at 16° from the normal to the bc plane, with a harmonic mean of 160. Their density-of-states mass, with all bands and valleys, is 21.6 mₑ. At the edge's own wavevector, the next band lies 0.36 eV higher. Among the states within 0.1 eV of the edge, that vertical distance falls to about 0.21 eV.", "With spin–orbit coupling the conduction bottom is at Γ, so the electrons' masses may differ from these.", "The gap of these bands, 1.43 eV, is well under HSE06's with spin–orbit coupling, 2.39, so their edges may be other states than the real ones, or have other shapes."], "on_the_method": {"known_error": "We have no test on bands as narrow as its electrons' and holes', whose masses depend strongly on the functional, and whose real carriers often hop as small polarons."}}, "run_times": {"this_property": ["r²SCAN single point with band energies, 5 runs (11 atoms, 36 k-points): from 9 s (bands at 122 k-points) to 17 s (bands at 320 k-points) on 16 vCPUs (AMD EPYC), summing to 67 s.", "BoltzTraP2, band interpolation and Boltzmann transport (11 atoms, 7 bands, 547 irreducible k-points): 16 s on 4 vCPUs (AMD EPYC).", "Together these used 19 vCPU-minutes."]}}